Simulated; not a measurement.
{"material": "amorphous Sc₂O₃ on Ge", "family": "amorphous insulators on silicon, germanium and other cubic channels", "design": {"channel": "Ge", "host": "Sc", "guest": null, "share": 0.4, "nitrogen": 0}, "what": "one periodic stack of amorphous Sc₂O₃ and Ge(001), with two interfaces", "formula": "Sc52Ge88O94", "method": "A stack is periodic, with two abrupt interfaces on Ge(001), and has no native oxide, interlayer, hydrogen or fixed charge. The insulator has just enough extra anions to take the electrons of the faces' cut bonds. The insulator was melted and quenched between the faces by the learned potential PET-MAD, with every mass set to 25 u, under restraints that keep the channel whole, its back bonds free of anions, the anions apart and the film unpolarised. Then r²SCAN relaxed it for up to about eight steps at one k-point, with the channel's inner planes held, and lined up the two sides by the potentials at their atoms. The insulator's edges are medians over 6 cells of the glass alone, which PET-MAD quenched and r²SCAN relaxed. They are from PBE0 with 1/ε∞ of exact exchange, in one snapshot of PET-MAD's zero-point and 300 K vibrations. The channel's edges are HSE06's at r²SCAN's lattice, with the valence edge raised as spin–orbit coupling raises r²SCAN's. The code is our DFT code, but for the channel's lattice and spin–orbit shift and the glass's ε∞, which are VASP's.", "check_against_measurements": {"summary": "This method failed its check, against internal photoemission from one group on 12 channels and photoemission from seven groups on silicon. Between channels, a change in the insulator's conduction edge over the channel's valence edge was 0.68 eV off (root mean square), where 0.5 was allowed and predicting no change gives 0.70. A change of insulator was 0.69 eV off for electrons, against 0.64, and 0.87 for holes, against 0.92. Without silica, both were about twice as far off as predicting no change. Against internal photoemission, the conduction edges of insulators other than silica lay 0.5 eV too low on silicon, on average, and 0.5 eV too high on germanium. Barriers for holes were 0.7 eV too high on average, and Al₂O₃'s and HfO₂'s on silicon 0.9 to 2.3 eV too high. Nine of the alloy channels weren't compared, SiGe among them. The channel's gap, which the barrier for electrons subtracts, is unchecked, as are the density, the permittivity and the bonds.", "properties": {}}, "caveats": ["The potential feels no long-range field, and it sets where the ions near the interface end up, and so the interface's dipole. Melting eight pairs again in r²SCAN moved their mean barriers by up to 0.7 eV, and the standard errors leave that out.", "A stack has a gap if r²SCAN gives it over 0.3 eV at its one k-point. The others are averaged in, and the mean is unsound if they are the majority.", "By our own rule, a cell is partly crystallised if its cations' strongest Bragg peak is over half a perfect crystal's. Glassy ones have 0.15 to 0.4 of it, and some lie between.", "The hybrid's gaps of these glasses can miss those of real films by about 2 eV either way. Silica's is 9.9 eV against a measured 8.9 (Afanas'ev and Stesmans, 2000)."], "this_stack": {"electron_barrier_ev": 2.435, "hole_barrier_ev": 2.724, "r2scan_gap_at_one_k_point_ev": 0.611}, "mean_of_all_stacks": {"electron_barrier_ev": 2.438, "hole_barrier_ev": 2.721, "percent_with_a_gap": 90.0}, "partly_crystallised": false, "strongest_bragg_peak_of_the_cations": 0.216, "mean_atom_of_the_channel_faces": {"bonds_to_insulator_anions": 2.0, "bonds_to_insulator_cations": 0.062, "bonds_along_the_face": 0.0, "share_with_under_four_bonds": 0.0}, "largest_force_left_ev_angstrom": 0.427, "quench_ps": 13.8, "structure_from_learned_potential": {"lattice_angstrom": [[11.361, 0.0, 0.0], [0.0, 11.361, 0.0], [0.0, 0.0, 31.358]], "sites_fractional": [["Ge", 0.0107, 0.9884, 0.4589], ["Ge", 0.2819, 0.2926, 0.4614], ["Ge", 0.0062, 0.4895, 0.455], ["Ge", 0.265, 0.775, 0.4511], ["Ge", 0.4805, 0.9841, 0.4679], ["Ge", 0.7752, 0.2885, 0.4604], ["Ge", 0.5, 0.4902, 0.4433], ["Ge", 0.7864, 0.7877, 0.4612], ["Ge", 0.1387, 0.3775, 0.4086], ["Ge", 0.3816, 0.13, 0.4172], ["Ge", 0.1307, 0.8838, 0.405], ["Ge", 0.3777, 0.6335, 0.4068], ["Ge", 0.6398, 0.3721, 0.4049], ["Ge", 0.8849, 0.1331, 0.4169], ["Ge", 0.6292, 0.8846, 0.4164], ["Ge", 0.884, 0.6361, 0.4135], ["Ge", 0.0041, 0.251, 0.3654], ["Ge", 0.258, 0.0122, 0.3643], ["Ge", 0.0037, 0.7525, 0.3634], ["Ge", 0.2534, 0.5068, 0.3622], ["Ge", 0.5028, 0.2469, 0.3648], ["Ge", 0.7533, 0.0082, 0.3678], ["Ge", 0.5093, 0.759, 0.3649], ["Ge", 0.7596, 0.5097, 0.364], ["Ge", 0.125, 0.125, 0.317], ["Ge", 0.375, 0.375, 0.317], ["Ge", 0.125, 0.625, 0.317], ["Ge", 0.375, 0.875, 0.317], ["Ge", 0.625, 0.125, 0.317], ["Ge", 0.875, 0.375, 0.317], ["Ge", 0.625, 0.625, 0.317], ["Ge", 0.875, 0.875, 0.317], ["Ge", 0.0, 0.0, 0.2717], ["Ge", 0.25, 0.25, 0.2717], ["Ge", 0.0, 0.5, 0.2717], ["Ge", 0.25, 0.75, 0.2717], ["Ge", 0.5, 0.0, 0.2717], ["Ge", 0.75, 0.25, 0.2717], ["Ge", 0.5, 0.5, 0.2717], ["Ge", 0.75, 0.75, 0.2717], ["Ge", 0.125, 0.375, 0.2264], ["Ge", 0.375, 0.125, 0.2264], ["Ge", 0.125, 0.875, 0.2264], ["Ge", 0.375, 0.625, 0.2264], ["Ge", 0.625, 0.375, 0.2264], ["Ge", 0.875, 0.125, 0.2264], ["Ge", 0.625, 0.875, 0.2264], ["Ge", 0.875, 0.625, 0.2264], ["Ge", 0.0, 0.25, 0.1811], ["Ge", 0.25, 0.0, 0.1811], ["Ge", 0.0, 0.75, 0.1811], ["Ge", 0.25, 0.5, 0.1811], ["Ge", 0.5, 0.25, 0.1811], ["Ge", 0.75, 0.0, 0.1811], ["Ge", 0.5, 0.75, 0.1811], ["Ge", 0.75, 0.5, 0.1811], ["Ge", 0.125, 0.125, 0.1359], ["Ge", 0.375, 0.375, 0.1359], ["Ge", 0.125, 0.625, 0.1359], ["Ge", 0.375, 0.875, 0.1359], ["Ge", 0.625, 0.125, 0.1359], ["Ge", 0.875, 0.375, 0.1359], ["Ge", 0.625, 0.625, 0.1359], ["Ge", 0.875, 0.875, 0.1359], ["Ge", 0.0096, 0.9954, 0.0874], ["Ge", 0.2488, 0.2495, 0.0862], ["Ge", 0.9972, 0.504, 0.087], ["Ge", 0.2554, 0.7447, 0.0892], ["Ge", 0.4947, 0.0076, 0.0912], ["Ge", 0.7526, 0.2505, 0.0903], ["Ge", 0.4982, 0.4997, 0.0893], ["Ge", 0.7582, 0.7455, 0.0898], ["Ge", 0.1258, 0.3811, 0.0409], ["Ge", 0.3772, 0.1245, 0.0391], ["Ge", 0.1418, 0.8686, 0.0404], ["Ge", 0.3796, 0.6226, 0.0414], ["Ge", 0.6213, 0.3731, 0.0453], ["Ge", 0.8893, 0.134, 0.0453], ["Ge", 0.6281, 0.8794, 0.0535], ["Ge", 0.8783, 0.633, 0.0364], ["Ge", 0.984, 0.2752, 0.993], ["Ge", 0.2998, 0.9595, 0.994], ["Ge", 0.0363, 0.7376, 0.9889], ["Ge", 0.2374, 0.5157, 0.9938], ["Ge", 0.5186, 0.239, 0.994], ["Ge", 0.7376, 0.0206, 0.0109], ["Ge", 0.5225, 0.7552, 0.0051], ["Ge", 0.7481, 0.4877, 0.998], ["O", 0.9075, 0.7488, 0.7214], ["O", 0.0629, 0.3385, 0.7543], ["O", 0.6273, 0.1197, 0.9887], ["Sc", 0.0716, 0.6934, 0.702], ["Sc", 0.1998, 0.8797, 0.5366], ["O", 0.857, 0.5657, 0.5694], ["Sc", 0.4351, 0.0669, 0.6769], ["O", 0.2212, 0.2396, 0.5963], ["O", 0.0702, 0.4968, 0.5872], ["Sc", 0.0077, 0.96, 0.8178], ["O", 0.7063, 0.4604, 0.6947], ["O", 0.8897, 0.3928, 0.4778], ["O", 0.0452, 0.853, 0.6627], ["O", 0.2952, 0.4376, 0.9514], ["O", 0.5843, 0.5814, 0.5767], ["O", 0.2668, 0.9773, 0.6721], ["O", 0.5992, 0.7148, 0.7157], ["Sc", 0.7042, 0.6602, 0.9141], ["Sc", 0.4489, 0.8048, 0.7478], ["O", 0.0584, 0.0774, 0.7056], ["Sc", 0.593, 0.3882, 0.8966], ["Sc", 0.2299, 0.3035, 0.7314], ["O", 0.5983, 0.1498, 0.6982], ["O", 0.0779, 0.6077, 0.7614], ["O", 0.4713, 0.7918, 0.8093], ["O", 0.2689, 0.8174, 0.7545], ["Sc", 0.9871, 0.6577, 0.6017], ["O", 0.9211, 0.5838, 0.8307], ["Sc", 0.9049, 0.2353, 0.6317], ["Sc", 0.7188, 0.4877, 0.8103], ["Sc", 0.2164, 0.4669, 0.5524], ["Sc", 0.8817, 0.9253, 0.9127], ["O", 0.1111, 0.7947, 0.5827], ["Sc", 0.5194, 0.9895, 0.5841], ["O", 0.0206, 0.0183, 0.8854], ["Sc", 0.2631, 0.4148, 0.889], ["Sc", 0.9639, 0.4575, 0.7862], ["O", 0.3887, 0.6203, 0.7271], ["O", 0.5573, 0.5331, 0.7892], ["Sc", 0.1192, 0.1726, 0.5515], ["O", 0.52, 0.3468, 0.581], ["O", 0.8218, 0.3254, 0.7744], ["O", 0.9727, 0.2627, 0.5678], ["Sc", 0.2739, 0.1408, 0.822], ["Sc", 0.0306, 0.2018, 0.8739], ["Sc", 0.7108, 0.059, 0.6581], ["O", 0.7328, 0.7405, 0.5089], ["Sc", 0.1167, 0.4473, 0.6487], ["O", 0.0741, 0.7876, 0.8457], ["O", 0.791, 0.0571, 0.8748], ["O", 0.1301, 0.5118, 0.8802], ["O", 0.8938, 0.0613, 0.631], ["Sc", 0.9344, 0.9271, 0.7039], ["O", 0.6425, 0.336, 0.8344], ["O", 0.4461, 0.9881, 0.7389], ["Sc", 0.3754, 0.2912, 0.6206], ["Sc", 0.5422, 0.1225, 0.765], ["O", 0.9737, 0.5758, 0.6654], ["O", 0.2038, 0.9805, 0.8319], ["O", 0.4936, 0.4747, 0.6642], ["Sc", 0.3415, 0.5717, 0.6641], ["Sc", 0.8142, 0.6093, 0.6967], ["O", 0.2166, 0.2933, 0.5131], ["O", 0.5571, 0.3106, 0.7528], ["O", 0.0442, 0.9007, 0.7585], ["O", 0.6387, 0.7008, 0.975], ["O", 0.3104, 0.2214, 0.6789], ["O", 0.2177, 0.4693, 0.7017], ["O", 0.3549, 0.5738, 0.546], ["Sc", 0.6636, 0.1114, 0.9204], ["Sc", 0.7064, 0.2982, 0.72], ["O", 0.6819, 0.0818, 0.7994], ["O", 0.5159, 0.0287, 0.5192], ["O", 0.7195, 0.6444, 0.6422], ["O", 0.1809, 0.7466, 0.4965], ["O", 0.8507, 0.8692, 0.8102], ["Sc", 0.473, 0.3582, 0.8057], ["O", 0.0703, 0.5007, 0.5066], ["O", 0.8255, 0.5646, 0.7615], ["O", 0.9992, 0.2636, 0.9363], ["Sc", 0.2575, 0.5558, 0.7642], ["O", 0.3037, 0.8168, 0.8827], ["O", 0.874, 0.7917, 0.593], ["O", 0.4392, 0.1827, 0.8139], ["O", 0.8825, 0.575, 0.9186], ["O", 0.4311, 0.1226, 0.6143], ["O", 0.771, 0.8126, 0.8897], ["O", 0.9188, 0.3327, 0.8561], ["Sc", 0.6422, 0.4783, 0.6286], ["O", 0.3574, 0.8836, 0.4787], ["O", 0.765, 0.9067, 0.6812], ["Sc", 0.5509, 0.5435, 0.7233], ["Sc", 0.4986, 0.4778, 0.536], ["Sc", 0.0156, 0.6355, 0.8821], ["Sc", 0.6597, 0.2407, 0.5695], ["Sc", 0.7822, 0.2154, 0.8319], ["O", 0.7117, 0.2709, 0.5105], ["O", 0.519, 0.2577, 0.9382], ["O", 0.5791, 0.5461, 0.4861], ["O", 0.8645, 0.3793, 0.9847], ["O", 0.0976, 0.0228, 0.5058], ["O", 0.1382, 0.6258, 0.9725], ["O", 0.595, 0.8158, 0.5876], ["O", 0.0571, 0.2851, 0.6586], ["Sc", 0.4497, 0.7164, 0.5786], ["Sc", 0.2591, 0.7949, 0.8201], ["O", 0.4259, 0.8609, 0.975], ["O", 0.5322, 0.7142, 0.8951], ["O", 0.3431, 0.8675, 0.5754], ["O", 0.0203, 0.8099, 0.9374], ["O", 0.1966, 0.2512, 0.8651], ["Sc", 0.63, 0.798, 0.659], ["Sc", 0.1591, 0.907, 0.8972], ["O", 0.7345, 0.2688, 0.9032], ["O", 0.4349, 0.4407, 0.8661], ["O", 0.6882, 0.4788, 0.9454], ["O", 0.5669, 0.9899, 0.8888], ["O", 0.5492, 0.9536, 0.6519], ["O", 0.247, 0.9923, 0.9435], ["Sc", 0.9658, 0.1988, 0.7449], ["Sc", 0.7331, 0.7014, 0.5693], ["Sc", 0.7026, 0.9387, 0.8408], ["O", 0.2804, 0.4538, 0.6168], ["O", 0.8996, 0.8903, 0.4781], ["Sc", 0.4564, 0.8617, 0.9067], ["O", 0.3111, 0.3906, 0.7781], ["O", 0.1879, 0.67, 0.6549], ["O", 0.4021, 0.393, 0.4759], ["O", 0.8355, 0.1949, 0.6961], ["Sc", 0.8647, 0.3972, 0.9153], ["O", 0.6686, 0.0856, 0.5947], ["Sc", 0.4818, 0.6294, 0.8411], ["Sc", 0.241, 0.8291, 0.6316], ["Sc", 0.9303, 0.7207, 0.7868], ["O", 0.7851, 0.9943, 0.9582], ["Sc", 0.9806, 0.9243, 0.6061], ["O", 0.2271, 0.1413, 0.7619], ["Sc", 0.1685, 0.1298, 0.6486], ["Sc", 0.9372, 0.4293, 0.5457], ["O", 0.663, 0.5475, 0.8657], ["O", 0.1247, 0.0309, 0.5934], ["Sc", 0.2002, 0.9799, 0.7354], ["O", 0.7549, 0.3314, 0.6133], ["O", 0.3089, 0.624, 0.8196], ["O", 0.4067, 0.7245, 0.6386], ["O", 0.9624, 0.1335, 0.8079]]}, "structure_after_r2scan": {"lattice_angstrom": [[11.361, 0.0, 0.0], [0.0, 11.361, 0.0], [0.0, 0.0, 31.358]], "sites_fractional": [["Ge", 0.0004, 0.9816, 0.455], ["Ge", 0.2727, 0.2856, 0.4566], ["Ge", 0.9966, 0.4804, 0.4551], ["Ge", 0.2585, 0.7737, 0.4512], ["Ge", 0.4775, 0.9795, 0.4663], ["Ge", 0.7639, 0.2826, 0.4569], ["Ge", 0.4915, 0.4861, 0.4424], ["Ge", 0.7784, 0.7809, 0.4598], ["Ge", 0.1313, 0.3771, 0.407], ["Ge", 0.3776, 0.1245, 0.4164], ["Ge", 0.1273, 0.8797, 0.4039], ["Ge", 0.3701, 0.6305, 0.4075], ["Ge", 0.6322, 0.3725, 0.4031], ["Ge", 0.8788, 0.1303, 0.4154], ["Ge", 0.6263, 0.8818, 0.4157], ["Ge", 0.8803, 0.6312, 0.4142], ["Ge", 0.0005, 0.2483, 0.3641], ["Ge", 0.2554, 0.0086, 0.3632], ["Ge", 0.0001, 0.7481, 0.3628], ["Ge", 0.2503, 0.5045, 0.3614], ["Ge", 0.4983, 0.2436, 0.3636], ["Ge", 0.7504, 0.0046, 0.3665], ["Ge", 0.505, 0.7555, 0.3649], ["Ge", 0.7576, 0.5075, 0.3631], ["Ge", 0.125, 0.125, 0.317], ["Ge", 0.375, 0.375, 0.317], ["Ge", 0.125, 0.625, 0.317], ["Ge", 0.375, 0.875, 0.317], ["Ge", 0.625, 0.125, 0.317], ["Ge", 0.875, 0.375, 0.317], ["Ge", 0.625, 0.625, 0.317], ["Ge", 0.875, 0.875, 0.317], ["Ge", 0.0, 0.0, 0.2717], ["Ge", 0.25, 0.25, 0.2717], ["Ge", 0.0, 0.5, 0.2717], ["Ge", 0.25, 0.75, 0.2717], ["Ge", 0.5, 0.0, 0.2717], ["Ge", 0.75, 0.25, 0.2717], ["Ge", 0.5, 0.5, 0.2717], ["Ge", 0.75, 0.75, 0.2717], ["Ge", 0.125, 0.375, 0.2264], ["Ge", 0.375, 0.125, 0.2264], ["Ge", 0.125, 0.875, 0.2264], ["Ge", 0.375, 0.625, 0.2264], ["Ge", 0.625, 0.375, 0.2264], ["Ge", 0.875, 0.125, 0.2264], ["Ge", 0.625, 0.875, 0.2264], ["Ge", 0.875, 0.625, 0.2264], ["Ge", 0.0, 0.25, 0.1811], ["Ge", 0.25, 0.0, 0.1811], ["Ge", 0.0, 0.75, 0.1811], ["Ge", 0.25, 0.5, 0.1811], ["Ge", 0.5, 0.25, 0.1811], ["Ge", 0.75, 0.0, 0.1811], ["Ge", 0.5, 0.75, 0.1811], ["Ge", 0.75, 0.5, 0.1811], ["Ge", 0.125, 0.125, 0.1359], ["Ge", 0.375, 0.375, 0.1359], ["Ge", 0.125, 0.625, 0.1359], ["Ge", 0.375, 0.875, 0.1359], ["Ge", 0.625, 0.125, 0.1359], ["Ge", 0.875, 0.375, 0.1359], ["Ge", 0.625, 0.625, 0.1359], ["Ge", 0.875, 0.875, 0.1359], ["Ge", 0.0073, 0.9962, 0.0873], ["Ge", 0.2455, 0.2467, 0.0862], ["Ge", 0.9927, 0.5031, 0.0872], ["Ge", 0.2533, 0.7443, 0.0891], ["Ge", 0.4941, 0.0052, 0.091], ["Ge", 0.7508, 0.2499, 0.0896], ["Ge", 0.4961, 0.4976, 0.0898], ["Ge", 0.7561, 0.7455, 0.0898], ["Ge", 0.1141, 0.3741, 0.0413], ["Ge", 0.3695, 0.1154, 0.0382], ["Ge", 0.1332, 0.8629, 0.0397], ["Ge", 0.3719, 0.6149, 0.0416], ["Ge", 0.6132, 0.3676, 0.0448], ["Ge", 0.8795, 0.1256, 0.0433], ["Ge", 0.6212, 0.8721, 0.0521], ["Ge", 0.867, 0.6245, 0.0355], ["Ge", 0.967, 0.2721, 0.9927], ["Ge", 0.2928, 0.9449, 0.9919], ["Ge", 0.025, 0.7274, 0.9903], ["Ge", 0.225, 0.507, 0.9951], ["Ge", 0.5116, 0.2281, 0.995], ["Ge", 0.7275, 0.0107, 0.0089], ["Ge", 0.5151, 0.7429, 0.0051], ["Ge", 0.7305, 0.4838, 0.9958], ["O", 0.884, 0.7066, 0.7253], ["O", 0.0286, 0.3182, 0.7555], ["O", 0.6187, 0.11, 0.9862], ["Sc", 0.0523, 0.6719, 0.7039], ["Sc", 0.1666, 0.8744, 0.5407], ["O", 0.8394, 0.5591, 0.5682], ["Sc", 0.4156, 0.0448, 0.6787], ["O", 0.2115, 0.2401, 0.5872], ["O", 0.0475, 0.4771, 0.5878], ["Sc", 0.9708, 0.9458, 0.8183], ["O", 0.675, 0.4387, 0.6943], ["O", 0.8761, 0.3865, 0.4756], ["O", 0.0224, 0.8385, 0.6747], ["O", 0.273, 0.4213, 0.9531], ["O", 0.5668, 0.5667, 0.5751], ["O", 0.2398, 0.9638, 0.6702], ["O", 0.5699, 0.6983, 0.7147], ["Sc", 0.677, 0.6395, 0.9113], ["Sc", 0.4359, 0.785, 0.7538], ["O", 0.9816, 0.0337, 0.7208], ["Sc", 0.5636, 0.3659, 0.896], ["Sc", 0.1951, 0.2836, 0.7283], ["O", 0.5744, 0.1328, 0.6961], ["O", 0.0874, 0.6221, 0.7667], ["O", 0.5326, 0.7808, 0.8094], ["O", 0.2593, 0.8276, 0.7533], ["Sc", 0.9679, 0.6406, 0.6031], ["O", 0.9221, 0.5602, 0.8326], ["Sc", 0.8909, 0.2185, 0.6298], ["Sc", 0.6784, 0.4539, 0.8062], ["Sc", 0.1959, 0.4335, 0.5541], ["Sc", 0.8583, 0.8976, 0.9098], ["O", 0.0855, 0.7864, 0.5878], ["Sc", 0.4896, 0.9763, 0.5838], ["O", 0.995, 0.0016, 0.8871], ["Sc", 0.2413, 0.3877, 0.8912], ["Sc", 0.9301, 0.4118, 0.7971], ["O", 0.3624, 0.6016, 0.723], ["O", 0.5245, 0.5084, 0.7853], ["Sc", 0.0991, 0.1615, 0.5459], ["O", 0.5079, 0.3288, 0.5798], ["O", 0.7852, 0.2889, 0.7752], ["O", 0.9584, 0.251, 0.5649], ["Sc", 0.233, 0.1224, 0.8155], ["Sc", 0.0026, 0.1813, 0.8742], ["Sc", 0.6912, 0.0446, 0.6565], ["O", 0.725, 0.7372, 0.5083], ["Sc", 0.0915, 0.4246, 0.649], ["O", 0.0308, 0.7743, 0.8501], ["O", 0.7666, 0.0234, 0.8725], ["O", 0.1291, 0.5045, 0.8783], ["O", 0.8592, 0.0522, 0.6236], ["Sc", 0.8863, 0.884, 0.7202], ["O", 0.6078, 0.3087, 0.8351], ["O", 0.4501, 0.9579, 0.7369], ["Sc", 0.37, 0.29, 0.6231], ["Sc", 0.5183, 0.0988, 0.7661], ["O", 0.952, 0.5501, 0.6658], ["O", 0.1588, 0.9675, 0.8294], ["O", 0.4666, 0.4493, 0.6597], ["Sc", 0.3146, 0.5546, 0.6624], ["Sc", 0.7961, 0.5729, 0.6983], ["O", 0.1997, 0.2785, 0.5065], ["O", 0.5311, 0.2838, 0.7546], ["O", 0.0331, 0.8489, 0.7672], ["O", 0.6274, 0.6771, 0.9753], ["O", 0.2987, 0.2166, 0.6783], ["O", 0.1845, 0.4564, 0.7027], ["O", 0.3345, 0.5442, 0.5471], ["Sc", 0.6469, 0.0771, 0.918], ["Sc", 0.674, 0.2759, 0.7186], ["O", 0.6557, 0.0563, 0.7999], ["O", 0.5045, 0.0225, 0.5186], ["O", 0.6983, 0.624, 0.6439], ["O", 0.1737, 0.7502, 0.4968], ["O", 0.8216, 0.853, 0.7985], ["Sc", 0.4381, 0.3305, 0.8059], ["O", 0.0538, 0.4874, 0.5077], ["O", 0.8078, 0.5234, 0.7654], ["O", 0.9782, 0.2539, 0.936], ["Sc", 0.2431, 0.534, 0.7638], ["O", 0.277, 0.8061, 0.87], ["O", 0.8537, 0.7784, 0.5989], ["O", 0.4016, 0.1541, 0.8114], ["O", 0.8614, 0.5519, 0.9184], ["O", 0.3801, 0.1004, 0.6157], ["O", 0.751, 0.7827, 0.8835], ["O", 0.8909, 0.3189, 0.8547], ["Sc", 0.6241, 0.4629, 0.6262], ["O", 0.3644, 0.8715, 0.4746], ["O", 0.7448, 0.8893, 0.681], ["Sc", 0.5225, 0.5279, 0.72], ["Sc", 0.4825, 0.4591, 0.5345], ["Sc", 0.0002, 0.6151, 0.8857], ["Sc", 0.6497, 0.2272, 0.566], ["Sc", 0.7496, 0.1835, 0.8329], ["O", 0.6983, 0.2615, 0.5065], ["O", 0.4896, 0.2527, 0.9408], ["O", 0.5644, 0.5385, 0.4871], ["O", 0.8444, 0.3701, 0.9844], ["O", 0.0857, 0.0164, 0.5019], ["O", 0.1267, 0.6168, 0.9731], ["O", 0.5708, 0.8003, 0.586], ["O", 0.0533, 0.2517, 0.658], ["Sc", 0.4281, 0.6989, 0.5756], ["Sc", 0.1906, 0.7759, 0.809], ["O", 0.4168, 0.8446, 0.9751], ["O", 0.5033, 0.6975, 0.8968], ["O", 0.3186, 0.8532, 0.575], ["O", 0.0003, 0.7911, 0.9385], ["O", 0.1653, 0.2307, 0.8624], ["Sc", 0.6103, 0.7806, 0.6594], ["Sc", 0.1378, 0.8901, 0.893], ["O", 0.7088, 0.2411, 0.9017], ["O", 0.4053, 0.4132, 0.8655], ["O", 0.6673, 0.4594, 0.9435], ["O", 0.5409, 0.9633, 0.8886], ["O", 0.527, 0.9372, 0.6495], ["O", 0.2513, 0.9579, 0.9383], ["Sc", 0.9228, 0.1815, 0.7459], ["Sc", 0.7156, 0.6932, 0.5685], ["Sc", 0.6671, 0.8948, 0.8349], ["O", 0.2552, 0.4334, 0.6191], ["O", 0.8938, 0.8814, 0.4749], ["Sc", 0.4179, 0.8475, 0.9048], ["O", 0.2787, 0.3635, 0.7774], ["O", 0.1612, 0.6528, 0.6536], ["O", 0.3943, 0.3819, 0.4724], ["O", 0.8089, 0.1916, 0.6904], ["Sc", 0.8348, 0.3769, 0.9153], ["O", 0.63, 0.0815, 0.5963], ["Sc", 0.4735, 0.627, 0.8386], ["Sc", 0.2272, 0.8089, 0.6325], ["Sc", 0.918, 0.6922, 0.7907], ["O", 0.7655, 0.9674, 0.9565], ["Sc", 0.9582, 0.9089, 0.6169], ["O", 0.1928, 0.1157, 0.7536], ["Sc", 0.1861, 0.1202, 0.636], ["Sc", 0.9148, 0.4174, 0.5455], ["O", 0.6352, 0.5284, 0.862], ["O", 0.1002, 0.0217, 0.5899], ["Sc", 0.1485, 0.9548, 0.7293], ["O", 0.7466, 0.3248, 0.6072], ["O", 0.3183, 0.6446, 0.8066], ["O", 0.3815, 0.7036, 0.6354], ["O", 0.9312, 0.119, 0.8113]]}, "definitions": "The barrier for holes is the channel's valence edge less the insulator's, and that for electrons is the insulator's conduction edge less the channel's. By our own rule, the glass's valence edge passes over one filled level for every 20 anions, which in oxides usually puts it 0.2 to 0.7 eV under the highest, and with nitrogen can put it further. Its conduction edge passes over up to as many empty levels that are spread over fewer than ten atoms.", "run_times": ["r²SCAN and HSE06 on the channel's crystal in our DFT code (8 atoms): 44 s on 16 vCPUs (Intel Xeon).", "melt, quench and vibrations of the glass with PET-MAD, 6 runs (105 atoms): 959 to 2,937 s each on 4 vCPUs (AMD EPYC, Intel Xeon).", "r²SCAN relaxation of the glass in our DFT code, 6 runs (105 atoms): 75 to 466 s each on 16 vCPUs (AMD EPYC, Intel Xeon).", "levels of the glass in our DFT code, once with HSE06 and twice with dielectric-dependent PBE0, 6 runs (105 atoms): 253 to 497 s each on 16 vCPUs (AMD EPYC).", "melt and quench of the insulator on the channel with PET-MAD, 10 runs (234 atoms): 575 to 1,744 s each on 16 vCPUs (AMD EPYC, Intel Xeon).", "r²SCAN relaxation of the stack in our DFT code, 10 runs (234 atoms): 236 to 399 s each on 16 vCPUs (AMD EPYC, Intel Xeon)."]}